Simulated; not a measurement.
{"formula": "K2ZnBr4", "space_group": "P2_1", "property": "shifts of the vibrations at Γ with pressure", "method": {"name": "harmonic modes at Γ, from force constants by displacements in r²SCAN+rVV10, in cells with 2% less and more volume, with the shape and atoms relaxed", "program": "The DFT code, with our own scripts for the modes and their slopes", "known_error": "In our tests on 14 insulators without moments, half of 62 measured slopes, all under 10 cm⁻¹ per GPa, were met within 0.4, and nine in ten within 1.1."}, "notes": ["A Grüneisen parameter is −d ln ν/d ln V, and a slope is that times the frequency over the bulk modulus, both at zero pressure and 0 K.", "Under 50 cm⁻¹ neither a Grüneisen parameter nor a slope counts as a value, since a small error in the forces can change them much.", "In our tests, two codes' Grüneisen parameters differed by up to 0.15 for lines above 170 cm⁻¹, and mostly by up to 0.4 for those from 90 to 150, and none under 90 was compared. For a line near 90 cm⁻¹ that pressure softens fast, they were −5.9 and −4.4.", "Polar modes are taken at their transverse frequencies.", "The cell's angles change too, so the axes' changes needn't add up to the volume's.", "The remaining notes are on the crystal's structure and ground state.", "The gap of a halide in r²SCAN+rVV10 is typically 25 to 35% too narrow, by our tests."], "caution": "Some of these results are doubtful; see the notes after them.", "structure": {"cell": {"a": 7.167, "b": 7.399, "c": 8.934, "beta": 108.71}, "sites": [["K", "2a", 0.2124, 0, 0.05], ["K", "2a", 0.2704, -0.0021, 0.571], ["Zn", "2a", 0.2189, 0.5308, 0.7961], ["Br", "2a", 0.0181, 0.2634, 0.7427], ["Br", "2a", 0.0241, 0.2702, 0.2703], ["Br", "2a", 0.4006, 0.5582, 0.073], ["Br", "2a", 0.419, 0.5506, 0.6272]], "relaxed_in": "r²SCAN+rVV10", "starting_structure": "a measured one from the Crystallography Open Database"}, "values": {"highest_mode_slope_cm-1_per_GPa": 8.7, "highest_mode_gruneisen_parameter": 0.55, "least_gruneisen_parameter_of_modes_from_50_cm-1": 0.2, "modes": [{"frequency_cm-1": 34, "symmetry": "A", "allowed_in": "Raman and infrared", "gruneisen_parameter": null, "slope_cm-1_per_GPa": null, "kinetic_energy_and_motion": "Br 80%, K 19%; turns ZnBr₄ groups"}, {"frequency_cm-1": 37, "symmetry": "B", "allowed_in": "Raman and infrared", "gruneisen_parameter": null, "slope_cm-1_per_GPa": null, "kinetic_energy_and_motion": "Br 81%, Zn 16%; shifts ZnBr₄ groups"}, {"frequency_cm-1": 39, "symmetry": "A", "allowed_in": "Raman and infrared", "gruneisen_parameter": null, "slope_cm-1_per_GPa": null, "kinetic_energy_and_motion": "Br 71%, K 17%"}, {"frequency_cm-1": 40, "symmetry": "B", "allowed_in": "Raman and infrared", "gruneisen_parameter": null, "slope_cm-1_per_GPa": null, "kinetic_energy_and_motion": "Br 84%; turns ZnBr₄ groups"}, {"frequency_cm-1": 42, "symmetry": "A", "allowed_in": "Raman and infrared", "gruneisen_parameter": null, "slope_cm-1_per_GPa": null, "kinetic_energy_and_motion": "Br 95%; turns ZnBr₄ groups"}, {"frequency_cm-1": 47, "symmetry": "A", "allowed_in": "Raman and infrared", "gruneisen_parameter": null, "slope_cm-1_per_GPa": null, "kinetic_energy_and_motion": "Br 70%, Zn 21%; shifts ZnBr₄ groups"}, {"frequency_cm-1": 53, "symmetry": "A", "allowed_in": "Raman and infrared", "gruneisen_parameter": 1.8, "slope_cm-1_per_GPa": 6.9, "kinetic_energy_and_motion": "Br 78%"}, {"frequency_cm-1": 55, "symmetry": "B", "allowed_in": "Raman and infrared", "gruneisen_parameter": 0.2, "slope_cm-1_per_GPa": 0.9, "kinetic_energy_and_motion": "Br 62%, K 36%"}, {"frequency_cm-1": 58, "symmetry": "B", "allowed_in": "Raman and infrared", "gruneisen_parameter": 2.0, "slope_cm-1_per_GPa": 8.2, "kinetic_energy_and_motion": "Br 92%; turns ZnBr₄ groups"}, {"frequency_cm-1": 64, "symmetry": "B", "allowed_in": "Raman and infrared", "gruneisen_parameter": 1.6, "slope_cm-1_per_GPa": 7.3, "kinetic_energy_and_motion": "Br 92%; turns ZnBr₄ groups"}, {"frequency_cm-1": 68, "symmetry": "A", "allowed_in": "Raman and infrared", "gruneisen_parameter": 1.3, "slope_cm-1_per_GPa": 6.5, "kinetic_energy_and_motion": "Br 90%; bends ZnBr₄ groups"}, {"frequency_cm-1": 70, "symmetry": "A", "allowed_in": "Raman and infrared", "gruneisen_parameter": 0.9, "slope_cm-1_per_GPa": 4.7, "kinetic_energy_and_motion": "Br 81%, K 16%; bends ZnBr₄ groups"}, {"frequency_cm-1": 73, "symmetry": "B", "allowed_in": "Raman and infrared", "gruneisen_parameter": 1.0, "slope_cm-1_per_GPa": 5.0, "kinetic_energy_and_motion": "Br 68%, K 25%; bends ZnBr₄ groups"}, {"frequency_cm-1": 78, "symmetry": "A", "allowed_in": "Raman and infrared", "gruneisen_parameter": 0.2, "slope_cm-1_per_GPa": 1.1, "kinetic_energy_and_motion": "Br 61%, Zn 23%, K 16%; bends ZnBr₄ groups"}, {"frequency_cm-1": 80, "symmetry": "A", "allowed_in": "Raman and infrared", "gruneisen_parameter": 1.4, "slope_cm-1_per_GPa": 7.6, "kinetic_energy_and_motion": "K 76%, Br 23%"}, {"frequency_cm-1": 82, "symmetry": "B", "allowed_in": "Raman and infrared", "gruneisen_parameter": 0.4, "slope_cm-1_per_GPa": 2.3, "kinetic_energy_and_motion": "Br 71%, K 15%; bends ZnBr₄ groups"}, {"frequency_cm-1": 83, "symmetry": "A", "allowed_in": "Raman and infrared", "gruneisen_parameter": 0.8, "slope_cm-1_per_GPa": 4.6, "kinetic_energy_and_motion": "Br 46%, K 44%"}, {"frequency_cm-1": 87, "symmetry": "B", "allowed_in": "Raman and infrared", "gruneisen_parameter": 0.7, "slope_cm-1_per_GPa": 4.5, "kinetic_energy_and_motion": "Br 64%, K 21%; bends ZnBr₄ groups"}, {"frequency_cm-1": 92, "symmetry": "B", "allowed_in": "Raman and infrared", "gruneisen_parameter": 1.2, "slope_cm-1_per_GPa": 7.9, "kinetic_energy_and_motion": "K 56%, Br 33%"}, {"frequency_cm-1": 98, "symmetry": "B", "allowed_in": "Raman and infrared", "gruneisen_parameter": 1.6, "slope_cm-1_per_GPa": 11.1, "kinetic_energy_and_motion": "K 66%, Br 26%"}, {"frequency_cm-1": 99, "symmetry": "A", "allowed_in": "Raman and infrared", "gruneisen_parameter": 1.7, "slope_cm-1_per_GPa": 11.7, "kinetic_energy_and_motion": "K 49%, Br 48%"}, {"frequency_cm-1": 102, "symmetry": "A", "allowed_in": "Raman and infrared", "gruneisen_parameter": 1.8, "slope_cm-1_per_GPa": 13.0, "kinetic_energy_and_motion": "Br 60%, K 39%"}, {"frequency_cm-1": 103, "symmetry": "B", "allowed_in": "Raman and infrared", "gruneisen_parameter": 1.8, "slope_cm-1_per_GPa": 13.2, "kinetic_energy_and_motion": "K 58%, Br 42%"}, {"frequency_cm-1": 107, "symmetry": "A", "allowed_in": "Raman and infrared", "gruneisen_parameter": 1.8, "slope_cm-1_per_GPa": 13.6, "kinetic_energy_and_motion": "K 59%, Br 33%"}, {"frequency_cm-1": 109, "symmetry": "B", "allowed_in": "Raman and infrared", "gruneisen_parameter": 1.2, "slope_cm-1_per_GPa": 8.9, "kinetic_energy_and_motion": "Br 54%, K 41%; bends ZnBr₄ groups"}, {"frequency_cm-1": 113, "symmetry": "A", "allowed_in": "Raman and infrared", "gruneisen_parameter": 1.6, "slope_cm-1_per_GPa": 12.9, "kinetic_energy_and_motion": "K 76%, Br 20%"}, {"frequency_cm-1": 116, "symmetry": "B", "allowed_in": "Raman and infrared", "gruneisen_parameter": 1.6, "slope_cm-1_per_GPa": 13.1, "kinetic_energy_and_motion": "K 58%, Br 39%"}, {"frequency_cm-1": 119, "symmetry": "B", "allowed_in": "Raman and infrared", "gruneisen_parameter": 2.2, "slope_cm-1_per_GPa": 18.7, "kinetic_energy_and_motion": "K 81%, Br 16%"}, {"frequency_cm-1": 120, "symmetry": "A", "allowed_in": "Raman and infrared", "gruneisen_parameter": 1.7, "slope_cm-1_per_GPa": 14.0, "kinetic_energy_and_motion": "K 72%, Br 26%"}, {"frequency_cm-1": 141, "symmetry": "A", "allowed_in": "Raman and infrared", "gruneisen_parameter": 1.7, "slope_cm-1_per_GPa": 16.8, "kinetic_energy_and_motion": "K 70%, Br 28%"}, {"frequency_cm-1": 144, "symmetry": "B", "allowed_in": "Raman and infrared", "gruneisen_parameter": 1.4, "slope_cm-1_per_GPa": 14.3, "kinetic_energy_and_motion": "K 80%, Br 20%"}, {"frequency_cm-1": 179, "symmetry": "A", "allowed_in": "Raman and infrared", "gruneisen_parameter": 0.61, "slope_cm-1_per_GPa": 7.6, "kinetic_energy_and_motion": "Br 98%; stretches Zn–Br symmetrically"}, {"frequency_cm-1": 181, "symmetry": "B", "allowed_in": "Raman and infrared", "gruneisen_parameter": 0.63, "slope_cm-1_per_GPa": 8.0, "kinetic_energy_and_motion": "Br 97%; stretches Zn–Br symmetrically"}, {"frequency_cm-1": 204, "symmetry": "A", "allowed_in": "Raman and infrared", "gruneisen_parameter": 0.57, "slope_cm-1_per_GPa": 8.2, "kinetic_energy_and_motion": "Zn 57%, Br 43%; stretches Zn–Br antisymmetrically"}, {"frequency_cm-1": 206, "symmetry": "B", "allowed_in": "Raman and infrared", "gruneisen_parameter": 0.55, "slope_cm-1_per_GPa": 7.9, "kinetic_energy_and_motion": "Zn 56%, Br 42%; stretches Zn–Br antisymmetrically"}, {"frequency_cm-1": 219, "symmetry": "A", "allowed_in": "Raman and infrared", "gruneisen_parameter": 0.43, "slope_cm-1_per_GPa": 6.5, "kinetic_energy_and_motion": "Zn 59%, Br 41%; stretches Zn–Br antisymmetrically"}, {"frequency_cm-1": 221, "symmetry": "B", "allowed_in": "Raman and infrared", "gruneisen_parameter": 0.46, "slope_cm-1_per_GPa": 7.1, "kinetic_energy_and_motion": "Zn 60%, Br 39%; stretches Zn–Br antisymmetrically"}, {"frequency_cm-1": 226, "symmetry": "A", "allowed_in": "Raman and infrared", "gruneisen_parameter": 0.56, "slope_cm-1_per_GPa": 8.8, "kinetic_energy_and_motion": "Zn 59%, Br 40%; stretches Zn–Br antisymmetrically"}, {"frequency_cm-1": 227, "symmetry": "B", "allowed_in": "Raman and infrared", "gruneisen_parameter": 0.55, "slope_cm-1_per_GPa": 8.7, "kinetic_energy_and_motion": "Zn 57%, Br 42%; stretches Zn–Br antisymmetrically"}], "bulk_modulus_GPa": 14, "percent_change_of_axes_for_1_percent_of_volume": {"a": 0.39, "b": 0.39, "c": 0.19}}, "ground_state": {"method": "r²SCAN+rVV10", "program": "dft", "energy_above_hull_meV_per_atom": 0, "magnetic_order": "none"}, "notes_on_the_results": {"notes": ["In its harmonic spectrum, by frozen waves, a mode at Γ or on the zone's boundary is too soft, beside the calculation's noise, to be sure of its frequency or that it's real."]}, "run_times": {"this_property": ["r²SCAN+rVV10 relaxation in a fixed cell, 7 runs (14 atoms, 90 k-points): from 18 s (1 step) to 35 s (4 steps) on 16 vCPUs (AMD EPYC), summing to 3.3 min.", "r²SCAN+rVV10 finite-difference Γ-point phonons with their ground state, 3 runs (14 atoms, 24 k-points): 2.6 to 2.9 min each on 16 vCPUs (Intel Xeon), summing to 8.3 min.", "Together these used 3.1 vCPU-hours."]}}